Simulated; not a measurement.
{"formula": "Ni3Rh2Cu", "space_group": "Fddd", "property": "electric field gradients and quadrupole couplings", "method": {"name": "r²SCAN", "program": "our DFT code", "known_error": "In our tests on 74 crystals, none a known magnet or with a U, 83 quadrupole couplings lay typically 10% from the measured ones, but small ones can be far off, and in four salts with nearly degenerate d orbitals Fe's Mössbauer splittings were mostly 1.6 to 3 times too large."}, "notes": ["The gradients are for atoms at rest. Vzz is the tensor's principal value of largest size. A coupling is the size of eQVzz/h, for the isotope's tabulated quadrupole moment Q (Stone, IAEA, INDC(NDS)-0833, 2021). A site's number counts its element's sites in the structure's order.", "The gradients are those of the magnetic state, whose order, uneven filling of the orbitals or slight distortion can give a site a gradient or an asymmetry that the structure's symmetry forbids. Where it makes a site's atoms differ, the largest is given. An NQR line leaves out the hyperfine field of that order, which would split it.", "The remaining notes are on the crystal's structure and ground state.", "r²SCAN can give a metal moments that are too large, or that the real one lacks, and can choose the wrong order."], "caution": "Some of these results are doubtful; see the notes after them.", "structure": {"origin_choice": 2, "cell": {"a": 5.155, "b": 7.263, "c": 15.325}, "sites": [["Ni", "8a", 0.125, 0.125, 0.125], ["Ni", "16g", 0.125, 0.125, 0.4589], ["Rh", "16g", 0.125, 0.125, 0.2928], ["Cu", "8b", 0.125, 0.125, 0.625]], "relaxed_in": "r²SCAN", "starting_structure": "a calculated one from the Alexandria database"}, "values": {"sites": {"Ni1": {"Vzz_1e21_V_per_m2": -1.08, "asymmetry": 0.54, "isotope": "61Ni", "quadrupole_coupling_size_MHz": 4.24, "highest_NQR_line_MHz": 2.22}, "Ni2": {"Vzz_1e21_V_per_m2": 2.67, "asymmetry": 0.6, "isotope": "61Ni", "quadrupole_coupling_size_MHz": 10.4, "highest_NQR_line_MHz": 5.53}, "Rh": {"Vzz_1e21_V_per_m2": 1.25, "asymmetry": 0.97}, "Cu": {"Vzz_1e21_V_per_m2": 0.68, "asymmetry": 0.8, "Vzz_axis": "along c (towards a neighbouring Ni)", "isotope": "63Cu", "quadrupole_coupling_size_MHz": 3.64, "highest_NQR_line_MHz": 2.01}}}, "ground_state": {"method": "r²SCAN", "program": "our DFT code", "energy_above_hull_meV_per_atom": 40, "magnetic_order": "ferromagnetic"}, "notes_on_the_results": {"notes": ["By Löwdin's projections, Cu's d orbitals hold 9.71 electrons, and dxy + dx²−y² − (dxz + dyz)/2 − dz² is −0.01, with z along the axis of Vzz. These counts move charge from anions to cations, so they compare only between sites with like neighbours, and to about 0.03 electron. A positive imbalance makes Vzz more positive, but uneven p orbitals, which aren't counted, often outweigh it.", "The gradient at Ni1 and Ni2 is less sure than the known error says. In our repeats of gradients over 0.3 × 10²¹ V/m² that passed our other checks, our DFT code's and VASP's sizes differed by over a quarter at 17 of 48 sites of Ni and 12 of 44 of Ir, against 4% of all others.", "At Ni1, Ni2 and Rh, a coarser mesh of k-points may change the gradient by up to a quarter, or by 0.04 × 10²¹ V/m² where it is small.", "Where the asymmetry is near 1, Vzz's sign and axis say little.", "The remaining notes are on the crystal's structure and ground state.", "The ground state leaves out spin–orbit coupling, which is strong on Rh, and can change or remove the moments, and with them the order and any gap."]}, "run_times": {"this_property": ["Our DFT code, r²SCAN single point with electric field gradients, 2 runs (12 atoms, spin-polarised): 60 s (720 k-points) and 2.2 min (1,296 k-points) on 16 vCPUs (AMD EPYC).", "Our DFT code, r²SCAN single point (12 atoms, 720 k-points, spin-polarised): 50 s on 16 vCPUs (AMD EPYC).", "Together these used 64 vCPU-minutes."]}}